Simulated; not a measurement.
{"formula": "CrRhO4", "space_group": "P2_1/c", "property": "orbital make-up of the electronic states", "method": {"name": "r²SCAN+U (U = 1 eV on Cr), with Löwdin's projections of the states", "program": "our DFT code", "known_error": "In our tests on eleven compounds of Cr to Ni, VASP's U, which acts on other orbitals than our DFT code's, gave the d states 1 to 9 points more of the valence edge, in one made the lowest empty state another band's, and moved the d states' centre up by up to 0.4 eV and the anion's p down by up to 0.6 in the five where those were compared, while another choice of orbitals often changes a share by 10 to 60% of itself."}, "notes": ["Our DFT code projects the states on free atoms' orbitals, made orthogonal by Löwdin's method, and our own script averages over energy, so counts and shares are approximate.", "A shell's centre is the mean energy of the middle 80% of its filled states, over all its element's atoms, and its marks are the means around their 10% and 90% points. Its count includes its share of the bonds, so a formally empty shell has one too.", "What a shell has below the lowest energy that is counted, as in the 2s bands of N, O and F, is left out, so its count can be short.", "Energies are from the Fermi level, and states are counted down to −12 eV. A shell may have gaps between its marks, so its centre is a mean and needn't be a level. Weight in a distant band can pull a mark far out, and the centre too.", "The U lowers the filled states of the shell that it acts on and raises the empty ones, so these figures depend on its size.", "Densities of states are of both spins, and are converged to about 5%, except beside narrow peaks and in dips. Those at the Fermi level are averaged over about 0.1 eV, so beside a steep edge they take in its tail.", "The rest of the states lies in shells that aren't named, such as most elements' outer s, or in no orbital, as between the atoms. Most metals' empty p shells aren't projected on, so their neighbours' counts and shares take in part of that weight.", "The remaining notes are on the crystal's structure and ground state.", "r²SCAN+U can choose the wrong magnetic order, or give one to a crystal that really has none."], "caution": "The crystal's structure or ground state is in some doubt; see the notes after the results.", "structure": {"cell": {"a": 5.373, "b": 4.475, "c": 5.369, "beta": 111.99}, "sites": [["Cr", "2a", 0, 0, 0], ["Rh", "2d", 0.5, 0, 0.5], ["O", "4e", 0.145, 0.1978, 0.343], ["O", "4e", 0.3421, 0.6889, 0.6442]], "relaxed_in": "r²SCAN+U (U = 1 eV on Cr)", "starting_structure": "a calculated one from the Alexandria database"}, "values": {"filled_shells": {"Cr 3d": {"electrons_per_atom": 4.0, "centre_eV": -3.24, "lower_mark_eV": -6.3, "upper_mark_eV": -0.8}, "Rh 4d": {"electrons_per_atom": 6.9, "centre_eV": -3.41, "lower_mark_eV": -6.9, "upper_mark_eV": -0.6}, "O 2p": {"electrons_per_atom": 4.8, "centre_eV": -4.01, "lower_mark_eV": -6.7, "upper_mark_eV": -1.1}}, "states_at_the_fermi_level_per_eV_per_atom": 0.15, "mean_states_per_eV_per_atom_in_ranges_from_the_fermi_level": {"−1.5 to 0 eV": 0.73, "−0.3 to 0 eV": 0.33, "0 to 0.3 eV": 0.13, "0 to 1.5 eV": 0.22}, "shares_at_the_fermi_level_percent": {"O 2p": 49, "Rh 4d": 25, "Cr 3d": 24, "the rest": 3}, "states_at_the_fermi_level_per_eV_per_atom_of_its_element": {"Cr 3d": 0.22, "Rh 4d": 0.23, "O 2p": 0.11}}, "ground_state": {"method": "r²SCAN+U", "program": "our DFT code", "energy_above_hull_meV_per_atom": 0, "magnetic_order": "ferrimagnetic"}, "notes_on_the_results": {"notes": ["Within 1.5 eV of the Fermi level the density of states, per eV and atom and averaged over about 0.1 eV, is highest (1.09) at −1.20 eV. It stays above half of that from −1.68 to −0.28 eV, which reaches beyond those 1.5 eV. Within 1.5 eV of the Fermi level it is lowest (0.032) at the upper end of that range.", "The remaining notes are on the crystal's structure and ground state.", "The electrons with a U may settle in several states, and this is the lowest that a search found in this cell.", "The crystal comes out as a metal with its U, which suits insulators: a U favours moments, and an order of charges or orbitals that would open a gap can be missed.", "The ground state leaves out spin–orbit coupling, which is strong on Rh, and can change or remove the moments, and with them the order and any gap."]}, "run_times": {"this_property": ["Our DFT code, r²SCAN+U single point with density of states (12 atoms, 392 k-points, 2,535-point k-mesh for the density of states, spin-polarised): 90 s on 16 vCPUs (Intel Xeon)."]}}